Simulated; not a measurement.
{"formula": "C10H10Cl10Cu3N2", "space_group": "P-1", "property": "electric field gradients and quadrupole couplings", "method": {"name": "r²SCAN+rVV10", "program": "dft", "known_error": "In our tests on 74 crystals, none a known magnet or with a U, 83 quadrupole couplings lay typically 10% from the measured ones, but small ones can be far off, and in four salts with nearly degenerate d orbitals Fe's Mössbauer splittings were mostly 1.6 to 3 times too large."}, "notes": ["The gradients are for atoms at rest. Vzz is the tensor's principal value of largest size. A coupling is the size of eQVzz/h, for the isotope's tabulated quadrupole moment Q (Stone, IAEA, INDC(NDS)-0833, 2021). A site's number counts its element's sites in the structure's order.", "The gradients are those of the magnetic state, whose order, uneven filling of the orbitals or slight distortion can give a site a gradient or an asymmetry that the structure's symmetry forbids. Where it makes a site's atoms differ, the largest is given. An NQR line leaves out the hyperfine field of that order, which would split it.", "Our tests had no ²H, and no ¹⁴N in a molecule. Where water or a CH₃, NH₃ or NH₄ group turns, a measured coupling is an average, and can be far smaller.", "The remaining notes are on the crystal's structure and ground state.", "r²SCAN binds monovalent Cu in halides too weakly against divalent Cu and the metal, by 0.3 to 0.5 eV for each Cu atom in our tests against measurement. So it makes the real CuCl, CuBr and CuI unstable, and halides with less Cu too stable.", "Without a U, the gap in r²SCAN+rVV10 of a compound with moments on an open d shell can be several times too narrow.", "r²SCAN+rVV10 can choose the wrong magnetic order, or give one to a crystal that really has none."], "caution": "The crystal's structure or ground state is in some doubt; see the notes after the results.", "structure": {"cell": {"a": 3.818, "b": 11.047, "c": 12.443, "alpha": 102.51, "beta": 93.87, "gamma": 98.7}, "sites": [["N", "2i", 0.3943, 0.2886, 0.5615], ["H", "2i", 0.0494, 0.8327, 0.2547], ["H", "2i", 0.0965, 0.1129, 0.549], ["H", "2i", 0.3134, 0.5332, 0.4217], ["H", "2i", 0.4494, 0.2631, 0.4805], ["H", "2i", 0.4349, 0.4621, 0.2254], ["Cu", "1a", 0, 0, 0], ["Cu", "2i", 0.2435, 0.8687, 0.752], ["C", "2i", 0.1145, 0.2356, 0.7115], ["C", "2i", 0.1916, 0.2039, 0.6037], ["C", "2i", 0.2518, 0.3561, 0.774], ["C", "2i", 0.4601, 0.443, 0.7285], ["C", "2i", 0.4733, 0.5946, 0.3801], ["Cl", "2i", 0.1106, 0.1928, 0.1204], ["Cl", "2i", 0.1368, 0.6745, 0.6403], ["Cl", "2i", 0.1544, 0.3966, 0.9077], ["Cl", "2i", 0.3831, 0.055, 0.3583], ["Cl", "2i", 0.3785, 0.0616, 0.8816]], "relaxed_in": "r²SCAN+rVV10", "starting_structure": "a measured one from the Crystallography Open Database"}, "values": {"sites": {"N": {"Vzz_1e21_V_per_m2": 1.94, "asymmetry": 0.18, "isotope": "14N", "quadrupole_coupling_size_MHz": 0.959, "highest_NQR_line_MHz": 0.763}, "H1": {"Vzz_1e21_V_per_m2": 2.77, "asymmetry": 0.06, "isotope": "2H", "quadrupole_coupling_size_MHz": 0.192, "highest_NQR_line_MHz": 0.147}, "H2": {"Vzz_1e21_V_per_m2": 2.81, "asymmetry": 0.07, "isotope": "2H", "quadrupole_coupling_size_MHz": 0.194, "highest_NQR_line_MHz": 0.149}, "H3": {"Vzz_1e21_V_per_m2": 2.75, "asymmetry": 0.05, "isotope": "2H", "quadrupole_coupling_size_MHz": 0.19, "highest_NQR_line_MHz": 0.145}, "H4": {"Vzz_1e21_V_per_m2": 2.83, "asymmetry": 0.12, "isotope": "2H", "quadrupole_coupling_size_MHz": 0.195, "highest_NQR_line_MHz": 0.153}, "H5": {"Vzz_1e21_V_per_m2": 2.8, "asymmetry": 0.06, "isotope": "2H", "quadrupole_coupling_size_MHz": 0.193, "highest_NQR_line_MHz": 0.148}, "Cu1": {"Vzz_1e21_V_per_m2": -11.8, "asymmetry": 0.04, "Vzz_axis": "at 90° to its shortest bond (to Cl)", "isotope": "63Cu", "quadrupole_coupling_size_MHz": 62.9, "highest_NQR_line_MHz": 31.5}, "Cu2": {"Vzz_1e21_V_per_m2": -11.9, "asymmetry": 0.02, "Vzz_axis": "at 89° to its shortest bond (to Cl)", "isotope": "63Cu", "quadrupole_coupling_size_MHz": 63.5, "highest_NQR_line_MHz": 31.7}, "C1": {"Vzz_1e21_V_per_m2": 2.98, "asymmetry": 0.43}, "C2": {"Vzz_1e21_V_per_m2": -3.52, "asymmetry": 0.78}, "C3": {"Vzz_1e21_V_per_m2": -3.87, "asymmetry": 0.08}, "C4": {"Vzz_1e21_V_per_m2": 2.83, "asymmetry": 0.36}, "C5": {"Vzz_1e21_V_per_m2": -3.39, "asymmetry": 0.79}, "Cl1": {"Vzz_1e21_V_per_m2": -11.3, "asymmetry": 0.4, "isotope": "35Cl", "quadrupole_coupling_size_MHz": 22.3, "highest_NQR_line_MHz": 11.4}, "Cl2": {"Vzz_1e21_V_per_m2": 14.4, "asymmetry": 0.07, "isotope": "35Cl", "quadrupole_coupling_size_MHz": 28.4, "highest_NQR_line_MHz": 14.2}, "Cl3": {"Vzz_1e21_V_per_m2": 35.7, "asymmetry": 0.25, "isotope": "35Cl", "quadrupole_coupling_size_MHz": 70.6, "highest_NQR_line_MHz": 35.7}, "Cl4": {"Vzz_1e21_V_per_m2": 12.8, "asymmetry": 0.27, "isotope": "35Cl", "quadrupole_coupling_size_MHz": 25.2, "highest_NQR_line_MHz": 12.8}, "Cl5": {"Vzz_1e21_V_per_m2": -10.0, "asymmetry": 0.42, "isotope": "35Cl", "quadrupole_coupling_size_MHz": 19.8, "highest_NQR_line_MHz": 10.2}}}, "ground_state": {"method": "r²SCAN+rVV10", "program": "dft", "energy_above_hull_meV_per_atom": 162, "magnetic_order": "ferrimagnetic", "kind_of_order_is_decided_in_this_method": false}, "notes_on_the_results": {"notes": ["By Löwdin's projections, Cu1's d orbitals hold 9.43 electrons, and dxy + dx²−y² − (dxz + dyz)/2 − dz² is −0.51, with z along the axis of Vzz; Cu2's d orbitals hold 9.42 electrons, and dxy + dx²−y² − (dxz + dyz)/2 − dz² is −0.52, with z along the axis of Vzz. These counts move charge from anions to cations, so they compare only between sites with like neighbours, and to about 0.03 electron. A positive imbalance makes Vzz more positive, but uneven p orbitals, which aren't counted, often outweigh it.", "The remaining notes are on the crystal's structure and ground state.", "The magnetic order is undecided, since the lowest states are too close to rank with confidence.", "In its magnetic order, a distortion shifts atoms by up to 0.01 Å, which is averaged out in the structure that is given."]}, "run_times": {"this_property": ["r²SCAN+rVV10 single point with electric field gradients (35 atoms, 96 k-points, spin-polarised): 2.4 min on 16 vCPUs (AMD EPYC).", "r²SCAN+rVV10 single point (35 atoms, 96 k-points, spin-polarised): 3.1 min on 16 vCPUs (AMD EPYC).", "Together these used 88 vCPU-minutes."]}}